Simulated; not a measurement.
{"formula": "Mg3Al2Si3O12", "space_group": "Ia-3d", "property": "the elastic constants, and the bulk, shear and Young's moduli, in a hybrid", "method": {"name": "small strains in a hybrid, starting from the crystal as relaxed in B3LYP", "program": "dft", "run_in": "B3LYP", "as_run": ["The DFT code strained the relaxed crystal in B3LYP. Its stresses are corrected for a coarse k-mesh by runs of r²SCAN."], "in_general": "The crystal is strained slightly along each independent direction, in the hybrid that relaxed it and its own magnetic order. Each cell's atoms are relaxed on a coarse k-mesh, and r²SCAN's change of stress on a fine one corrects for that, except in a magnetic or correlated insulator, or where a strain nearly closes r²SCAN's gap. The moduli are Hill's means at 0 K. The DFT code relaxes the crystal and each strained cell's atoms, and gives the stresses. Our own scripts combine them and fit the constants."}, "notes": ["The DFT code strained the relaxed crystal in B3LYP. Its stresses are corrected for a coarse k-mesh by runs of r²SCAN."], "values": {"bulk_modulus_in_GPa": 160, "shear_modulus_in_GPa": 80, "Young's_modulus_in_GPa": 206}, "structure": {"cell": {"a": 11.518}, "sites": [["Mg", "24c", 0.125, 0, 0.25], ["Al", "16a", 0, 0, 0], ["Si", "24d", 0.375, 0, 0.25], ["O", "96h", 0.0329, 0.5493, 0.3465]], "relaxed_in": "B3LYP", "starting_structure": "a measured one from the Crystallography Open Database"}, "notes_on_the_results": {"notes": ["Elastic constants in GPa (atoms relaxed under strains of about 1%): C₁₁ = 274, C₁₂ = 103, C₄₄ = 77.3.", "A polycrystal, by Hill's mean: bulk modulus 160 GPa, shear modulus 80.4 GPa, Young's modulus 206 GPa, Poisson's ratio 0.28.", "Held at the hybrid's lattice and not its own, and with its atoms relaxed, r²SCAN gives a bulk modulus of 160 GPa and a shear modulus of 87.0 GPa."]}, "run_times": {"this_calculation": ["r²SCAN relaxation in a fixed cell for the elastic constants, 3 runs (80 atoms, 3×3×3 k-mesh): from 27 s (3 steps) to 35 s (6 steps) on 16 vCPUs (AMD EPYC), summing to 94 s.", "B3LYP relaxation in a fixed cell for the elastic constants, 2 runs (80 atoms, 2 k-points): 21 s (5 steps) and 24 s (4 steps) on 16 vCPUs (AMD EPYC).", "r²SCAN single point for the elastic constants, 2 runs (80 atoms, 2 k-points): 9 s each on 4 vCPUs (AMD EPYC).", "r²SCAN single point for the elastic constants, 2 runs (80 atoms, 3×3×3 k-mesh): 13 s each on 16 vCPUs (AMD EPYC).", "Together these used 45 vCPU-minutes."]}}